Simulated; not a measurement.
{"step": "cyclo[CH(SiCl)CHCHCHCH]* → (Cp)* + SiCl*", "abbreviations": {"Cp": "cyclopentadienyl, C5H5"}, "face": "MnP-type RhSi(011)", "about": "Part of a network of reactions for the thermal atomic layer deposition of RhSi on itself. The slab was cut from the crystal at rev-vdW-DF2's lattice (a = 5.570, b = 3.107, c = 6.393 Å), and is 7.0 Å thick, with its lowest 50% of atoms held and Si outermost. In rev-vdW-DF2 it had the lowest surface energy of 38 endings of 9 low-index faces that aren't polar, each in its smallest cell, at chemical potentials midway between those of the film's equilibria with its two neighbouring solids. In rev-vdW-DF2's tests of this slab with Cl, CO and an adatom, a finer k-mesh than the energies' moved an energy of adsorption by up to 0.02 eV (1.2%), and more held layers by 0.05 eV (3.8%), where the percentages are of those energies' mean size. The film is taken to be this form of the crystal, though it may grow in another, or be amorphous.", "method": "Plane-wave PAW DFT in our DFT code. rev-vdW-DF2 made the structures and vibrations, from starts that learned potentials proposed, and r²SCAN+rVV10, optB88-vdW and RPBE are single points on those structures. optB88-vdW is close kin to rev-vdW-DF2, so their agreement shows little, and RPBE has no dispersion, so it binds large fragments too weakly. A star marks what is adsorbed. Each fragment is alone in its cell on a clean face, where a film that grows is crowded and rough. Energies are electronic, with no zero-point energy unless they say so. The slab is Rh48Si48, with its lowest 48 atoms held, in a cell of 1.58 nm² by 25 Å, with a dipole correction. Its k-mesh is 2×2 shifted for structures and 2×2 shifted for energies, which are extrapolated from a Gaussian smearing of 0.2 eV. Each energy had a search for lower electronic states. rev-vdW-DF2's also tested for a magnet, and the other methods have spin only where it found one. Wavenumbers are with the slab held still, so by the reduced mass the stretch of a bond to one of its atoms is too low, by up to about half where that atom is much the lighter. Reactants and products are each at their lowest found, and apart, from runs that aren't among those timed here. Atoms count as bonded within 1.22 times the sum of their covalent radii plus 0.1 Å, and hollows of different stacking aren't told apart.", "search": "The learned potential PET-MAD began 18 scans and 40 guesses with the bonds half made, and refined the lowest, which it also tried at 24 other places. Another learned potential climbed from 32 copies of the lowest tops. DFT tried 2 of the lowest paths, and a lower one may exist. Moves between sites and conformers are taken to be faster than the step. One calculator jumped between all these structures, which is the likely cause of any warning on its trajectory's energy.", "known_errors": ["Against 15 barriers of small molecules on Ru, Rh, Ir and NiAl, derived from measurements (three are those of functionals that match molecular beams, one of them RPBE), the mean absolute error was 0.41 eV (46% of the mean size) in rev-vdW-DF2, 0.50 (55%) in r²SCAN+rVV10, 0.35 (39%) in optB88-vdW and 0.16 (18%) in RPBE. On average rev-vdW-DF2 put the 7 from the gas 0.56 eV (77%) too low, the 5 splittings on the surface 0.29 eV (31%) too low and the 3 recombinations 0.28 eV (22%) too high. In rev-vdW-DF2, 29 differences between them of over 0.2 eV (0.87 on average) were 58% off, and 86% had the right sign. So rev-vdW-DF2 missed our pass mark (0.2 eV and 25%, with differences under 50% off and 85% right in sign). RPBE met it. Trends between faces are barely tested. No measured case had a halogen, a precursor or a large ligand, or was on Mo or a silicide.", "A random 162 steps were searched again on PET-MAD alone, about three times as hard and from another seed. In rev-vdW-DF2 its top was over 0.1 eV lower (about 14% of a typical barrier) in 24, and that much higher in 11. Only 10 of the lower ones were converged saddles that lead to the products, and those were at most 0.5 eV lower.", "As a test of the program alone, VASP made r²SCAN+rVV10 single points on the same structures for 1099 steps of smaller fragments without spin. Its barriers differed from our DFT code's by a mean 0.004 eV (0.6% of their mean size), and by at most 0.03."], "outcome": "The top is a saddle that was converged on DFT's forces, with a negative curvature along its mode. DFT relaxations from its two sides gave the structures before and after it. Those could stop at 0.05 eV/Å, so either may be a shelf and no true minimum.", "top_above_the_reactants_eV": {"rev-vdW-DF2": 0.69, "r²SCAN+rVV10": 0.78, "optB88-vdW": 0.74, "RPBE": 0.51, "range": "0.27 eV, 40% of their mean size (0.09 eV without RPBE)"}, "reaction_energy_eV": {"rev-vdW-DF2": 0.5, "r²SCAN+rVV10": 0.59, "optB88-vdW": 0.44, "RPBE": -0.03, "range": "0.62 eV, 159% of their mean size (0.15 eV without RPBE)", "signs": "too near zero to tell"}, "rates": {"about": "By transition-state theory, at kT/h over the highest in free energy of the top and the two sides, with no tunnelling, diffusion or count of equivalent paths. Where two fragments meet, a constant is per site, and is to be multiplied by both coverages. The adsorbate's atoms vibrate harmonically on a rigid slab, with imaginary modes and those under 50 cm⁻¹ raised to that, which understates the entropy of what is loosely bound.", "°C": [200, 300, 400], "forward": {"rev-vdW-DF2_zero_point_change_to_the_top_eV": -0.05, "rev-vdW-DF2_prefactor_over_the_top_at_300_°C_per_s": "1.0e+13", "log10_rate_constant_per_s": {"rev-vdW-DF2": [6.1, 7.3, 8.2], "r²SCAN+rVV10": [5.2, 6.6, 7.6], "optB88-vdW": [5.5, 6.9, 7.8], "RPBE": [8.0, 8.9, 9.6], "range": [2.8, 2.3, 2.0], "range_without_RPBE": [0.9, 0.7, 0.6]}}, "backward": {"rev-vdW-DF2_zero_point_change_to_the_top_eV": -0.03, "rev-vdW-DF2_prefactor_over_the_top_at_300_°C_per_s": "1.7e+11", "log10_rate_constant_per_s": {"rev-vdW-DF2": [9.5, 9.8, 10.0], "r²SCAN+rVV10": [9.5, 9.8, 10.0], "optB88-vdW": [8.4, 8.9, 9.2], "RPBE": [5.8, 6.8, 7.4], "range": [3.7, 3.0, 2.6], "range_without_RPBE": [1.1, 0.9, 0.8]}}}, "in_rev-vdW-DF2": {"apart": {"cyclo[CH(SiCl)CHCHCHCH]*": "Si to 2 Rh; C to 1 Si (×2); C to 1 Rh", "(Cp)*": "C to 1 Si", "SiCl*": "Si to 3 Rh and 2 Si"}, "along_the_path": {"before": {"eV_against_the_top_on_the_structures_mesh": -0.16, "parting_Si2–C3_Å": 1.98, "bonded": "Si to 2 Rh and 2 Si; C to 1 Si; C to 1 Rh"}, "top": {"eV_against_the_top_on_the_structures_mesh": 0.0, "parting_Si2–C3_Å": 2.39, "bonded": "Si to 3 Rh and 2 Si; C to 1 Si (×2); C to 1 Rh"}, "after": {"eV_against_the_top_on_the_structures_mesh": -0.08, "parting_Si2–C3_Å": 3.12, "bonded": "Si to 3 Rh and 2 Si; C to 1 Si (×2); C to 1 Rh"}}, "at_the_top": {"bonds_to_the_slab_Å": {"Si2–Rh(s)": [2.31, 2.43, 3.01], "Si2–Si(s)": [2.74, 2.81], "C5–Si(s)": [1.94], "C7–Rh(s)": [2.21], "C9–Si(s)": [2.03]}, "own_bonds_Å": {"Cl1–Si2": 2.17, "Si2–C3": 2.39, "C3–C5": 1.5, "C5–C7": 1.52, "C7–C9": 1.53, "C3–C11": 1.39, "C9–C11": 1.45}, "bader_charge_e": -0.62, "bader_charges_e": {"Cl1": -0.72, "Si2": 1.14, "C3": -0.18, "C5": -0.56, "C7": -0.1, "C9": -0.46, "C11": -0.02}, "work_function_eV": {"clean": 4.84, "with_it": 4.39}, "d_band_centre_of_the_bonded_atoms_when_clean_eV": -2.07, "largest_move_of_a_slab_atom_Å": 0.22, "wavenumbers_cm-1": "81i 64 86 138 147 167 210 235 268 307 364 454 569 615 712 750 782 802 838 880 900 921 971 988 1019 1062 1183 1208 1244 1326 1436 2979 2994 3027 3085 3104", "structure_Å": "Cl1 0.00 0.00 2.58; Si2 1.31 -0.81 1.06; C3 2.51 -2.07 2.69; H4 2.53 -1.18 3.32; C5 3.71 -2.59 1.97; H6 4.67 -2.44 2.49; C7 3.37 -4.03 1.60; H8 4.11 -4.80 1.86; C9 1.94 -4.26 2.07; H10 1.70 -5.23 2.53; C11 1.55 -3.07 2.79; H12 0.58 -2.95 3.29; Si(s) 0.73 0.06 -1.47; Rh(s) 1.36 -2.21 -0.78; Rh(s) -1.23 -1.13 -0.54; Rh(s) 2.91 0.32 -0.38; Si(s) 3.76 -1.88 0.17; Rh(s) 3.37 -4.22 -0.60; Si(s) 1.11 -4.43 0.22"}}, "run_times": ["a search for a fragment's poses with the learned potential PET-MAD (108 atoms): 1,036 s on 16 vCPUs (AMD EPYC).", "a search for a step's saddles with the learned potential PET-MAD (108 atoms): 1,312 s on 16 vCPUs (AMD EPYC).", "rev-vdW-DF2 search for a saddle and its ends in our DFT code, with the learned potential PET-MAD choosing the steps (108 atoms): 1,418 s on 16 vCPUs (AMD EPYC).", "rev-vdW-DF2 relaxation of a slab in our DFT code (96 atoms): 34 s on 16 vCPUs (AMD EPYC).", "rev-vdW-DF2 single point on a slab in our DFT code, with a search for lower electronic states, 3 runs (96 to 108 atoms): 30 to 614 s each on 16 vCPUs (AMD EPYC, Intel Xeon).", "r²SCAN+rVV10 single point on a slab in our DFT code, with a search for lower electronic states, 2 runs (96 to 108 atoms): 138 to 229 s each on 16 vCPUs (AMD EPYC, Intel Xeon).", "optB88-vdW single point on a slab in our DFT code, with a search for lower electronic states, 2 runs (96 to 108 atoms): 26 to 36 s each on 16 vCPUs (AMD EPYC).", "RPBE single point on a slab in our DFT code, with a search for lower electronic states, 2 runs (96 to 108 atoms): 19 to 105 s each on 16 vCPUs (AMD EPYC, Intel Xeon).", "searches for saddles and their ends with a learned potential, and not DFT (108 atoms): 9 s on one shared H100.", "rev-vdW-DF2 force constants of an adsorbate by finite differences in our DFT code, 2 runs (108 atoms): 959 to 1,059 s each on 16 vCPUs (Intel Xeon)."]}